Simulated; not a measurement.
{"formula": "MgZnSe2", "space_group": "I-42d", "property": "point defect", "of": {"defect": "Mg on Zn's site"}, "method": {"name": "r²SCAN+rVV10 supercell at one k-point, searched from several starting structures in PBEsol, corrected for its size, and set against HSE06's band edges", "program": "VASP 6.6.1, with our DFT code for the band edges and the permittivity, and pydefect 0.10.1 for the correction", "known_error": "This sort of defect wasn't checked systematically, but donors' levels deeper than 0.1 eV were 0.4 eV from measured ones on average, and anion vacancies' 0.6 eV; formation energies were 0.5 eV off for Schottky and Frenkel pairs, nearly all in halides, and a like calculation of neutral oxygen vacancies was 0.8 eV off."}, "notes": ["Charges from +2 to −2 were calculated, in a supercell of 48 atoms whose images lie 10.8 Å apart. There, at one mean-value k-point, away from Γ, VASP relaxed twelve defect structures with PBEsol, and then, with r²SCAN+rVV10, the best at each charge that the defect held. A relaxation stops, often at its first step in the second functional, once it is predicted to gain under 4 meV more in the first or 8 meV in the second, and that gain is counted. One that runs out of steps may have up to 50 meV left. The size correction (after Kumagai and Oba) uses a static permittivity of 7.8 to 7.9 by axis.", "An electron that might trap itself beside it wasn't sought. Only the nearest neighbours are listed, so longer bonds may be left out. HSE06 often makes so wide a gap too narrow, by a few tenths of an eV or, in the widest, by over 2 eV, so levels may lie further from one edge or both than is given, and one just inside the true gap may be missed. The edges' error also passes into the formation energies of charged states, and of those with a shallow or localised carrier.", "The remaining notes are on the crystal's structure and ground state.", "The gap in r²SCAN+rVV10 is typically 20 to 30% too narrow, by our tests."], "caution": "Some of these results are doubtful; see the notes after them.", "structure": {"cell": {"a": 5.8, "c": 11.514}, "sites": [["Mg", "4a", 0, 0, 0], ["Zn", "4b", 0, 0, 0.5], ["Se", "8d", 0.2657, 0.25, 0.125]], "relaxed_in": "r²SCAN+rVV10", "starting_structure": "a calculated one from the Alexandria database"}, "values": {"host_band_gap_eV": 3.06, "stable_charges": [0], "transition_levels": [], "formation_energy_with_fermi_level_at_valence_band_top_eV": {"0": 0.02}, "formation_energy_with_fermi_level_in_mid_gap_eV": 0.02, "growth_for_these_energies": {"favours_the_defect": "most", "chemical_potentials_from_elements_at_0_K_eV": {"Mg": -1.29, "Zn": 0.0}, "in_equilibrium_with": ["the phases into which the crystal would decompose, in its place", "solid MgSe from the Materials Project"]}}, "ground_state": {"method": "r²SCAN+rVV10", "program": "our DFT code", "energy_above_hull_meV_per_atom": 25, "magnetic_order": "none"}, "notes_on_the_results": {"notes": ["Aligned by the mean electrostatic potential, HSE06's valence-band top lies 0.34 eV below r²SCAN+rVV10's, and its conduction-band bottom 0.15 eV above r²SCAN+rVV10's, whose gap is 2.57 eV with the supercell's settings. Unless it is said below, a deep level stays put while those edges move, so its depth changes by that edge's shift.", "The defect is neutral at every Fermi level, with no level in the gap.", "At a charge of 0, it has 4 Se at 2.55 Å, where Zn had 4 Se at 2.45 Å.", "These energies put the crystal 25 meV per atom above its competing phases of other formulas, which is within the functional's error, so it is taken as level with them, which narrows the chemical potentials' range or fixes them.", "With the Fermi level at the valence-band top, the formation energy is 1.23 eV at a charge of +2. By these runs that charge is never stable, and in a larger cell the defect may not keep it.", "Another form of this crystal is 1 meV per atom lower, so this one may be unstable to a distortion that this supercell can't hold."]}, "run_times": {"this_property": ["Our DFT code, r²SCAN single point, 2 runs (8 atoms): 7 s (75 k-points) and 12 s (200 k-points) on 4 vCPUs (AMD EPYC).", "Our DFT code, r²SCAN single point with band energies, 3 runs (8 atoms): from 9 s (75 k-points, bands at 3 k-points) to 16 s (75 k-points, bands at 49 k-points) on 4 vCPUs (AMD EPYC), summing to 34 s.", "Our DFT code, HSE06 single point (8 atoms, 75 k-points): 32 s on 16 vCPUs (AMD EPYC).", "Our DFT code, r²SCAN DFPT Γ-point phonons, permittivity and Born charges with their ground state (8 atoms, 75 k-points, further k-points of its own for the field's response): 28 s on 16 vCPUs (AMD EPYC).", "pydefect, finite-size charge corrections, 14 runs: 3 to 4 s each on 4 vCPUs (AMD EPYC), summing to 48 s.", "Its runs, timed or not, include those on the perfect crystal, and any on an element, but not those behind its hull of competing phases."]}}